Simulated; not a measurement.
{"formula": "LiAmTi2O6", "space_group": "Pmc2_1", "property": "relaxed structure and formation energy", "method": {"name": "r²SCAN", "program": "dft", "known_error": "On compounds of Pa to Cm in our tests, with or without rVV10, it missed over 50 measured formation enthalpies by 0.07 to 0.08 eV per atom and 147 volumes by 2.2% on average."}, "notes": ["DFT took every step of the relaxation. No distortion of lower symmetry was looked for, except any that an order of spins or orbitals brings, so the crystal may be unstable against one.", "The values with spin–orbit coupling rest on a further run, with no atom moved and the spins started along c. All the others leave it out. With Pa to Cm we haven't tested the coupling's effect on the formation energy against measurement, and it can differ much between functionals and between programs.", "The hull is built from a list of measured and predicted phases of these elements, in the same method. Most of those were relaxed by a learned potential and then loosely by DFT, which in a few left the potential's cell as it was.", "In our tests the cohesive energies of 22 transition metals missed by 0.4 eV per atom on average, and a compound carries its elements' errors in proportion.", "In our tests the cohesive energies of Th to Cm missed by up to 1 eV per atom.", "The density takes Am's mass number as 243.", "A label such as O1 counts that element's sites, in the structure's order.", "Nearly all the compounds of Am from which the hull is built are copies of like elements' compounds, so a missing competing phase is likelier than usual.", "A partly filled 5f shell has several states in r²SCAN, and a calculation can end in one that is up to 0.1 eV per atom above the lowest, with another gap and another ranking of the magnetic orders. In our tests against measurement, r²SCAN bound trivalent americium too weakly, by about 0.8 eV for each Am atom, and tetravalent by 0.4. So it can make americium divalent where it really isn't.", "The moments on americium are the spins alone, without the orbital moment. In trivalent americium, the usual kind, the orbital moment cancels the spin, so americium may really have no moment.", "Americium has no stable isotope, so this crystal is radioactive.", "With spin–orbit coupling a gap in r²SCAN is usually too narrow, so it needn't be nearer the real one than the gap without.", "r²SCAN can choose the wrong magnetic order, or give one to a crystal that really has none."], "values": {"formation_energy_eV_per_atom": -3.198, "energy_above_hull_meV_per_atom": 15, "cohesive_energy_eV_per_atom": 6.23, "band_gap_eV": 0.67, "gap_is_direct": false, "least_direct_gap_eV": 0.76, "density_g_per_cm3": 6.59, "volume_Å3_per_atom": 11.14, "magnetic_order": "antiferromagnetic", "kind_of_order_is_decided_in_this_method": true, "net_moment_μB_per_formula_unit": 0.0, "formation_energy_with_spin_orbit_eV_per_atom": -3.216, "band_gap_with_spin_orbit_eV": 0.49, "dimensions_of_bonding": 3, "is_polar": true, "nearest_neighbours_Å": {"Ti–O": 1.83, "Li–O": 2.06, "Am–O": 2.34}, "neighbours": {"Li": "4 O (1 at 2.06, 2 at 2.07 and 1 at 2.08 Å) [LiO₄, with angles of 85, 102, 105 and 127°; 2 more O at 2.77 Å]", "Am": "8 O at 2.34 to 2.54 Å [1 more O at 3.02 Å]", "Ti": "6 O at 1.83 to 2.16 Å [TiO₆ octahedron, uneven bonds, angles 78 to 103°]", "O1": "2 Ti at 1.88 Å and 2 Li at 2.06 and 2.08 Å", "O2": "2 Ti at 2.07 Å (157° apart) and 2 Am at 2.34 and 2.45 Å", "O3": "2 Ti at 1.83 and 2.09 Å, 1 Li at 2.07 Å and 1 Am at 2.54 Å", "O4": "2 Ti at 1.88 and 2.16 Å and 2 Am at 2.37 and 2.51 Å"}, "shortest_distances_of_other_pairs_Å": {"Li–Ti": 2.85, "Am–Ti": 3.33, "Li–Li": 3.54, "Ti–Ti": 3.57, "Am–Am": 3.74, "Li–Am": 3.84}, "lowest_mixture_of_other_formulas": [{"formula": "Am2Ti4O11", "space_group": "C2/c", "share_of_atoms": 0.425, "formation_energy_eV_per_atom": -3.354, "structure_is_by_analogy": true}, {"formula": "Li2TiO3", "space_group": "C2/c", "share_of_atoms": 0.3, "formation_energy_eV_per_atom": -2.871, "structure_is_from": "the Materials Project"}, {"formula": "Am2Ti2O7", "space_group": "Fd-3m", "share_of_atoms": 0.275, "formation_energy_eV_per_atom": -3.368, "structure_is_by_analogy": true}], "energy_above_that_mixture_meV_per_atom": 15}, "structure": {"cell": {"a": 7.623, "b": 5.313, "c": 5.499}, "sites": [["Li", "2a", 0, 0.2095, 0], ["Am", "2b", 0.5, 0.2383, 0.0781], ["Ti", "4c", 0.2342, 0.2617, 0.5981], ["O", "2a", 0, 0.1549, 0.6257], ["O", "2b", 0.5, 0.3268, 0.6409], ["O", "4c", 0.2155, 0.438, 0.936], ["O", "4c", 0.2971, 0.0433, 0.3442]], "relaxed_in": "r²SCAN", "before_relaxation": {"source": "a guess, made by putting other elements into another crystal's structure, with its cell estimated from like compounds, by learned potentials and a fit to DFT's volumes", "space_group": "Pmc2_1", "cell": {"a": 7.571, "b": 5.312, "c": 5.531}, "sites": [["Li", "2a", 0, 0.2157, 0], ["Am", "2b", 0.5, 0.2356, 0.072], ["Ti", "4c", 0.2339, 0.2618, 0.5962], ["O", "2a", 0, 0.1499, 0.629], ["O", "2b", 0.5, 0.3286, 0.6481], ["O", "4c", 0.2129, 0.4442, 0.9335], ["O", "4c", 0.2998, 0.0417, 0.3527]]}}, "notes_on_the_results": {"notes": ["Through its 4 O, Li shares edges with 2 Ti, and corners with 2 Li (Li–O–Li 118°), 2 Am and 4 Ti. Through its 8 O, Am shares faces with 2 Ti, edges with 2 Am and 4 Ti, and corners with 2 Li, 2 Am and 2 Ti. Through its 6 O, Ti shares a face with 1 Am, edges with 1 Li and 2 Am, and corners with 2 Li, 1 Am and 6 Ti (Ti–O–Ti 144 to 157°).", "The formation energy is relative to bcc Li, distorted double hcp Am (antiferromagnetic in r²SCAN, unlike the real metal), ω-Ti (lower in r²SCAN than its usual form) and O₂ molecules.", "No other structure of this formula was found to lie lower.", "The relaxed crystal is itself among the listed phases, one built by analogy with a form of LiNdTi₂O₆.", "The band gap is indirect, from a point near k = (0.47, 0.1, 0.19) to the zone-boundary point k = (0, 0.5, 0.5). The least direct gap lies at the zone-boundary point k = (0.5, 0.5, 0.5). r²SCAN puts the filled 5f levels of americium too high and the empty ones too low, so the real gap may be much wider than r²SCAN's, as it was by 1.5 to 2 eV in our tests of three dioxides. Here k is in the reciprocal axes of the conventional cell.", "Spin–orbit coupling changes the gap by at most a third, and on average narrows the direct gaps by under a third of the least one, so the bands are taken not to be inverted by it."]}, "run_times": {"relaxation_and_ground_state": ["r²SCAN single point, 4 runs (20 atoms, spin-polarised): from 1.8 min (54 k-points) to 2.2 min (72 k-points, light settings) on 4 vCPUs (Intel Xeon), summing to 8.3 min.", "r²SCAN single point, 14 runs (spin-polarised): from 12 s (40 atoms, 32 k-points, light settings) to 91 s (20 atoms, 200 k-points) on 16 vCPUs, summing to 7.6 min.", "r²SCAN relaxation (20 atoms, 90 k-points, spin-polarised, 11 steps): 1.8 min on 16 vCPUs (AMD EPYC).", "r²SCAN single point with band energies, 3 runs (20 atoms, spin-polarised): from 23 s (72 k-points, bands at 15 k-points) to 2.9 min (200 k-points, bands at 189 k-points) on 16 vCPUs, summing to 4.6 min.", "r²SCAN+SOC single point with band energies, 2 runs (20 atoms, 72 k-points): 3.2 min (bands at 15 k-points) and 23 min (with a search for the band edges over many further k-points) on 16 vCPUs (Intel Xeon).", "Together these used 11 vCPU-hours."]}}